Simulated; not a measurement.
{"formula": "RuBr3", "space_group": "P6_3/mcm", "property": "Bader charges", "method": {"name": "r²SCAN+rVV10, with Bader's analysis of the density", "program": "our DFT code", "known_error": "In our tests on over 100 crystals, our DFT code's and VASP's mean charges of an element differed by 0.01 e in the median, and by about 0.3 e at most, in perchlorates, where our DFT code's match a calculation with all the electrons."}, "notes": ["A Bader charge is not an oxidation state: in a salt it's usually smaller, and in an alloy it also counts how the atoms share the space.", "Our own script averages the atoms' charges, and gives any maximum of the density on a bond between two like atoms of a non-metal or metalloid to those atoms.", "Electrons between the atoms, as in an electride, count as an atom's unless the density has a maximum there.", "The remaining notes are on the crystal's structure and ground state.", "A measured crystal that otherwise matches it is reported with a distortion to a lower symmetry, which the calculated one lacks.", "Without a U, r²SCAN+rVV10 can turn an insulating oxide or halide with moments into a metal.", "r²SCAN+rVV10 can give a metal moments that are too large, or that the real one lacks, and can choose the wrong order."], "structure": {"cell": {"a": 6.435, "c": 5.809}, "sites": [["Ru", "2b", 0, 0, 0], ["Br", "6g", 0.3154, 0, 0.25]], "relaxed_in": "r²SCAN+rVV10", "starting_structure": "a calculated one from the Materials Project"}, "values": {"mean_charges_e": {"Ru": 0.85, "Br": -0.28}, "mean_basin_volumes_Å3": {"Ru": 14.0, "Br": 30.0}}, "ground_state": {"method": "r²SCAN+rVV10", "program": "our DFT code", "energy_above_hull_meV_per_atom": 0, "magnetic_order": "ferromagnetic"}, "run_times": {"this_property": ["Our DFT code, r²SCAN+rVV10 single point with Bader charges (8 atoms, 576 k-points, spin-polarised): 21 s on 16 vCPUs (AMD EPYC)."]}}